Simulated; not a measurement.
{"formula": "GaAl7N8", "space_group": "Cm", "property": "a dopant's or impurity's charge states, levels and formation energy", "of": {"defect": "C on Ga's site"}, "series": ["Guests on Ga's site in GaAl7N8 (Cm)", "C on Ga's site in different crystals"], "results": {"r²SCAN": {"method": {"name": "r²SCAN supercell at one k-point, searched from several starting structures in PBEsol, corrected for its size, and set against HSE06's band edges, with the energies of the states that are stable or nearly so from a larger supercell of 128 atoms", "program": "VASP 6.6.1 for the supercells and the alignment of the band edges, and our DFT code for the host's permittivities, gap in HSE06 and competing phases, with our own scripts for the search, the relaxations and the size correction", "known_error": "As it's run here, 16 levels of single donors were 0.12 eV from measured ones on average, or 39% of their mean depth. It gave no value for 4 more, which may be the harder ones. The tests of the method as it's run here weren't blind: the calculation, and our rules for which values count, were refined after results on those cases had been seen, though nothing was fitted to them. With earlier builds and no larger supercell, a blind test missed our pass mark on 20 donors, whose depths were 0.15 eV from measured ones on average (75% of the mean depth). Formation energies were checked only for 8 interstitial 3d metals in Si, and were 0.43 eV (16%) from measured ones on average, and mostly too low.", "formation_energies": "They are VASP's, all raised by 0.04 eV, which is our DFT code's difference from it on single points at a charge of +1, each with its own elements. That is because VASP's PAW files here are lighter."}, "values": {"host_band_gap_in_HSE06_eV": 5.23, "stable_charges": [1, 0, -1], "transition_levels": [{"charges": "+1/0", "above_valence_band_eV": 3.79, "below_conduction_band_eV": 1.44}, {"charges": "0/-1", "above_valence_band_eV": 4.0, "below_conduction_band_eV": 1.23}], "formation_energy_with_fermi_level_at_valence_band_top_eV": {"+1": 2.13, "0": 5.92, "-1": 9.92}, "formation_energy_with_fermi_level_in_mid_gap_eV": 4.75, "growth_for_these_energies": {"favours_the_defect": "most", "chemical_potentials_from_elements_at_0_K_eV": {"C": 0.0, "Ga": -0.27}, "in_equilibrium_with": ["elemental C", "N₂ gas at 1000 K and 1 bar", "solid GaN from the Materials Project"]}, "unpaired_electrons": {"+1": 0, "0": 1, "-1": 0}, "capture_of_a_carrier": {"charge_before": 0, "captures": "hole", "zero_phonon_line_eV": 3.79, "relaxation_energy_eV": 1.37, "mean_phonon_energy_meV": 72, "huang_rhys_factor": 19.2, "classical_barrier_to_nonradiative_capture_eV": 1.06, "emission_peak_if_radiative_eV": 2.41, "emission_width_at_300_K_eV": 0.79}}, "bader_charges": {"method": "Bader's partition of r²SCAN's density in our DFT code, on VASP's structures and spins, in units of e. They are usually much smaller than formal charges.", "by_the_cell's_charge": {"+1": {"guest": 1.03, "atom_that_it_replaces": 1.65, "nearest_neighbours": [{"element": "N", "count": 4, "mean_charge": -1.92, "in_the_perfect_crystal": -2.29}]}, "0": {"guest": 0.8, "atom_that_it_replaces": 1.65, "nearest_neighbours": [{"element": "N", "count": 3, "mean_charge": -1.94, "in_the_perfect_crystal": -2.29}]}, "−1": {"guest": 0.2, "atom_that_it_replaces": 1.65, "nearest_neighbours": [{"element": "N", "count": 3, "mean_charge": -2.0, "in_the_perfect_crystal": -2.29}]}}}, "second_code": {"method": "Our DFT code repeated the stable states in r²SCAN as single points on VASP's structures and spins, with its own PAW files and its own energies of the elements. It then searched each for a lower electronic state, with the spin free and the atoms held. The structures, the band edges, any change in a larger supercell and any hydrogen-like estimate are taken from the first calculation, so those aren't checked.", "levels_above_valence_band": {"(+1/0)": {"VASP_eV": 3.79, "dft_eV": 3.8, "difference_as_percent_of_the_gap": 0.3}, "(0/−1)": {"VASP_eV": 4.0, "dft_eV": 4.01, "difference_as_percent_of_the_gap": 0.2}}, "formation_energy_from_the_elements_in_mid_gap": {"VASP_eV": 4.97, "dft_eV": 5.01, "difference_as_percent": 0.8}, "search_by_charge": {"+1": "It found no state more than 0.05 eV lower.", "0": "It found no state more than 0.05 eV lower.", "−1": "It found no state more than 0.05 eV lower."}}, "g0w0": {"method": "Our DFT code ran G₀W₀ from r²SCAN, without spin–orbit coupling, on the host's own cell, with a k-mesh of 3×3×3, and on the defect's closed shells, with the supercell's 64 sites and one k-point. A closed shell's quasiparticle gives the level with the atoms held, and our own code corrects that for the cell's size, taking its charge as a point. VASP's energy of the relaxation that follows is added where an electron leaves, and subtracted where one arrives. A level that takes several electrons at once is the mean of its steps. These levels weren't converged in the cell's size or checked against measurements, and a d or f level can depend strongly on the functional from which G₀W₀ starts.", "host's_gap_eV": 5.96, "levels": {"(0/−1)": {"r²SCAN's_level_as_percent_of_HSE06's_gap": 76, "G₀W₀'s_level_above_its_valence_band_eV": 4.24, "as_percent_of_its_gap": 71, "steps": [{"from_charge": -1, "to_charge": 0, "G₀W₀'s_level_with_the_atoms_held_eV": 2.74, "r²SCAN's_relaxation_energy_eV": 1.51, "change_in_a_larger_supercell_eV": -0.01}]}}}}, "HSE06": {"method": {"name": "HSE06 supercell at one k-point, with the atoms relaxed from where r²SCAN left them after a search in PBEsol, and corrected for its size, with r²SCAN's changes of energy in a larger supercell of 128 atoms", "program": "Our DFT code, after the semilocal runs in VASP 6.6.1, with our own scripts for the search, the relaxations and the size correction", "known_error": "As it's run here, 19 levels of single donors were 0.10 eV from measured ones on average, or 32% of their mean depth. It gave no value for 1 more, which may be the harder ones. The tests of the method as it's run here weren't blind: the calculation, and our rules for which values count, were refined after results on those cases had been seen, though nothing was fitted to them. With an earlier build of VASP, no larger supercell and the atoms held, a blind test missed our pass mark on 20 donors, whose depths were 0.13 eV from measured ones on average (59% of the mean depth)."}, "values": {"host_band_gap_eV": 5.23, "stable_charges": [1, 0, -1], "transition_levels": [{"charges": "+1/0", "above_valence_band_eV": 3.87, "below_conduction_band_eV": 1.36}, {"charges": "0/-1", "above_valence_band_eV": 3.92, "below_conduction_band_eV": 1.31}], "capture_of_a_carrier": {"charge_before": 0, "captures": "hole", "zero_phonon_line_eV": 3.87, "relaxation_energy_eV": 1.46, "mean_phonon_energy_meV": 74, "huang_rhys_factor": 19.7, "classical_barrier_to_nonradiative_capture_eV": 0.99, "emission_peak_if_radiative_eV": 2.41, "emission_width_at_300_K_eV": 0.82}}}, "DD-RSH-CAM": {"method": {"name": "DD-RSH-CAM supercell at one k-point, with the atoms relaxed from where r²SCAN left them after a search in PBEsol, and corrected for its size, with r²SCAN's changes of energy in a larger supercell of 128 atoms", "program": "Our DFT code, after the semilocal runs in VASP 6.6.1, with our own scripts for the search, the relaxations and the size correction", "known_error": "As it's run here, 20 levels of single donors were 0.15 eV from measured ones on average, or 50% of their mean depth, and mostly too deep. The tests of the method as it's run here weren't blind: the calculation, and our rules for which values count, were refined after results on those cases had been seen, though nothing was fitted to them. With an earlier build of VASP, no larger supercell and the atoms held, a blind test missed our pass mark on 17 donors, whose depths were 0.19 eV from measured ones on average (79% of the mean depth)."}, "values": {"host_band_gap_eV": 5.99, "stable_charges": [1, 0, -1], "transition_levels": [{"charges": "+1/0", "above_valence_band_eV": 4.4, "below_conduction_band_eV": 1.59}, {"charges": "0/-1", "above_valence_band_eV": 4.57, "below_conduction_band_eV": 1.41}], "capture_of_a_carrier": {"charge_before": 0, "captures": "hole", "zero_phonon_line_eV": 4.4, "relaxation_energy_eV": 1.41, "mean_phonon_energy_meV": 80, "huang_rhys_factor": 17.5, "classical_barrier_to_nonradiative_capture_eV": 1.59, "emission_peak_if_radiative_eV": 2.99, "emission_width_at_300_K_eV": 0.83}}}}, "agreement": "The functionals r²SCAN, HSE06 and DD-RSH-CAM agree that this defect can turn positive (a donor level) or negative (an acceptor level), and that it is stable at a charge of +1, 0 and −1. A level counts here however deep it is, and needn't dope the crystal. Of the levels that can be compared, (+1/0) differs most: r²SCAN, HSE06 and DD-RSH-CAM put it 72%, 74% and 73% of the way up their gaps, and differ by 2% of the gap. These results aren't independent: the hybrids start from r²SCAN's structures and spins, or from each other's, and try no other charge, and r²SCAN takes HSE06's band edges.", "formation_energy_from_the_elements_in_mid_gap": {"about": "The guest comes from its element at 0 K, and any atom that it replaces returns to its own, so no compound limits their chemical potentials. The Fermi level is in the middle of HSE06's gap, and each method has its own lowest charge there. The elements have r²SCAN's structures and magnetic orders in each method, but for weak moments and moves worth under 0.05 eV, and any change that r²SCAN found in a larger supercell is added in each. Unless it's noted otherwise, the r²SCAN and rev-vdW-DF2 values are VASP's, shifted by our DFT code's difference from it on single points in r²SCAN. The HSE06 value comes from the same code and supercells as its levels, with no dispersion forces. The rev-vdW-DF2 value comes from single points in VASP on r²SCAN's structures and spins, at each charge within 0.5 eV of the lowest in r²SCAN. HSE06's and rev-vdW-DF2's formation energies haven't been checked against measurements.", "r²SCAN": {"program": "VASP, shifted towards our DFT code", "charge": 1, "energy_eV": 5.01}, "HSE06": {"program": "our DFT code", "charge": 1, "energy_eV": 4.91, "by_charge_with_fermi_level_at_valence_band_top_eV": {"+1": 2.29, "0": 6.16, "−1": 10.08}}, "rev-vdW-DF2": {"program": "VASP, shifted towards our DFT code", "charge": 1, "energy_eV": 4.29}, "agreement": {"on_the_sign": "they agree", "spread_eV": 0.72, "spread_as_percent_of_the_mean_size": 15}}, "explaining_quantities": {"about": "These are for the first supercell, and the charges that came out stable, except those whose energy is only an estimate. Each functional relaxes from the last one's structure, and stops once it's predicted to gain under 8 meV more (16 in r²SCAN, after its first step), so distances may be a few hundredths of an Å off its own minimum, or still the last one's. One k-point can split bonds that should be equal, by as much as 6% for a soft centre in a narrow gap, and so a splitting of that size doesn't show a real distortion. A guest's move off its site may be false too. Orbitals are Kohn–Sham ones at the supercell's one k-point, which misses the band edges, and count from that functional's own valence-band top with no correction for the cell's charge, so they aren't transition levels. The nearest atoms needn't all be bonded.", "host_band_edges_on_r²SCAN's_structure_with_the_mean_potentials_aligned": {"r²SCAN": {"valence_band_top_eV": 0.0, "conduction_band_bottom_eV": 4.48}, "HSE06": {"valence_band_top_eV": -0.63, "conduction_band_bottom_eV": 4.59}}, "host_static_permittivity_in_r²SCAN_principal_values": [8.0, 8.0, 9.3], "r²SCAN": {"moments_and_shares": "within VASP's atomic spheres", "nearest_atoms_of_the_replaced_atom_Å": {"N": [1.94, 1.94, 1.94, 1.95]}, "by_charge": {"+1": {"nearest_atoms_Å": {"N": [1.56, 1.57, 1.57, 1.57]}, "guest_off_its_site_Å": 0.01, "largest_move_of_a_host_atom_Å": 0.39, "the_cell's_moment_μB": 0, "highest_filled_orbital": {"eV": -0.14, "percent_on_the_guest": 0}, "lowest_empty_orbital": {"eV": 4.91, "percent_on_the_guest": 10}}, "0": {"nearest_atoms_Å": {"N": [1.49, 1.49, 1.5], "Al": [2.63]}, "guest_off_its_site_Å": 0.62, "largest_move_of_a_host_atom_Å": 0.37, "the_cell's_moment_μB": 1, "moment_on_the_guest_μB": 0.44, "highest_filled_orbital": {"eV": 2.52, "percent_on_the_guest": 53}, "lowest_empty_orbital": {"eV": 4.7, "percent_on_the_guest": 51}}, "-1": {"nearest_atoms_Å": {"N": [1.56, 1.57, 1.57], "Al": [2.23]}, "guest_off_its_site_Å": 0.97, "largest_move_of_a_host_atom_Å": 0.37, "the_cell's_moment_μB": 0, "highest_filled_orbital": {"eV": 2.18, "percent_on_the_guest": 41}, "lowest_empty_orbital": {"eV": 5.3, "percent_on_the_guest": 4}}}}, "HSE06": {"moments_and_shares": "Hirshfeld's and Voronoi's, in our DFT code", "nearest_atoms_of_the_replaced_atom_Å": {"N": [1.93, 1.93, 1.94, 1.95]}, "by_charge": {"+1": {"nearest_atoms_Å": {"N": [1.56, 1.56, 1.57, 1.57]}, "guest_off_its_site_Å": 0.01, "largest_move_of_a_host_atom_Å": 0.38, "the_cell's_moment_μB": 0, "highest_filled_orbital": {"eV": -0.15, "percent_on_the_guest": 0}, "lowest_empty_orbital": {"eV": 5.7, "percent_on_the_guest": 5}}, "0": {"nearest_atoms_Å": {"N": [1.48, 1.49, 1.49], "Al": [2.62]}, "guest_off_its_site_Å": 0.63, "largest_move_of_a_host_atom_Å": 0.37, "the_cell's_moment_μB": 1, "moment_on_the_guest_μB": 0.5, "highest_filled_orbital": {"eV": 2.75, "percent_on_the_guest": 44}, "lowest_empty_orbital": {"eV": 5.33, "percent_on_the_guest": 38}}, "-1": {"nearest_atoms_Å": {"N": [1.56, 1.57, 1.57], "Al": [2.23]}, "guest_off_its_site_Å": 0.96, "largest_move_of_a_host_atom_Å": 0.36, "the_cell's_moment_μB": 0, "highest_filled_orbital": {"eV": 2.24, "percent_on_the_guest": 38}, "lowest_empty_orbital": {"eV": 6.09, "percent_on_the_guest": 2}}}}, "DD-RSH-CAM": {"moments_and_shares": "Hirshfeld's and Voronoi's, in our DFT code", "nearest_atoms_of_the_replaced_atom_Å": {"N": [1.93, 1.93, 1.94, 1.95]}, "by_charge": {"+1": {"nearest_atoms_Å": {"N": [1.56, 1.56, 1.57, 1.57]}, "guest_off_its_site_Å": 0.01, "largest_move_of_a_host_atom_Å": 0.38, "the_cell's_moment_μB": 0, "highest_filled_orbital": {"eV": -0.15, "percent_on_the_guest": 0}, "lowest_empty_orbital": {"eV": 6.6, "percent_on_the_guest": 4}}, "0": {"nearest_atoms_Å": {"N": [1.48, 1.48, 1.49], "Al": [2.62]}, "guest_off_its_site_Å": 0.63, "largest_move_of_a_host_atom_Å": 0.37, "the_cell's_moment_μB": 1, "moment_on_the_guest_μB": 0.52, "highest_filled_orbital": {"eV": 2.86, "percent_on_the_guest": 43}, "lowest_empty_orbital": {"eV": 6.43, "percent_on_the_guest": 34}}, "-1": {"nearest_atoms_Å": {"N": [1.56, 1.57, 1.57], "Al": [2.23]}, "guest_off_its_site_Å": 0.97, "largest_move_of_a_host_atom_Å": 0.36, "the_cell's_moment_μB": 0, "highest_filled_orbital": {"eV": 2.35, "percent_on_the_guest": 38}, "lowest_empty_orbital": {"eV": 6.96, "percent_on_the_guest": 2}}}}}, "structure": {"host": {"relaxed_in": "r²SCAN", "relaxed_by": "our DFT code", "cell": {"a": 10.019, "b": 6.231, "c": 7.364, "beta": 132.87}, "sites": [["Ga", "2a", 0, 0, 0], ["Al", "2a", 0.0854, 0, 0.6667], ["Al", "2a", 0.5012, 0, 0.0005], ["Al", "2a", 0.5827, 0, 0.666], ["Al", "4b", 0.2511, 0.2502, 0.5008], ["Al", "4b", 0.3348, 0.2494, 0.1681], ["N", "2a", 0.3109, 0, 0.0007], ["N", "2a", 0.3929, 0, 0.6667], ["N", "2a", 0.8052, 0, 1], ["N", "2a", 0.8928, 0, 0.6602], ["N", "4b", 0.0613, 0.2506, 0.5008], ["N", "4b", 0.1471, 0.2548, 0.1709]], "starting_structure": "an ordered model of a disordered alloy, made by putting other elements into a structure from the Materials Project or the Crystallography Open Database and relaxing it with the learned potential PET-OMat"}, "defect_in_r²SCAN": {"supercell_vectors_Å": [[-5.009, -6.231, -5.396], [5.009, -6.231, 5.396], [-5.01, -6.231, 5.398]], "the_16_nearest_atoms_from_the_guest_by_charge_Å": {"+1": [["N", -1.56, 0.0, 0.0], ["N", 0.51, -1.28, 0.74], ["N", 0.52, 0.0, -1.48], ["N", 0.52, 1.29, 0.75], ["Al", -2.39, 1.56, 0.9], ["Al", -2.4, -1.56, 0.9], ["Al", -2.41, 0.0, -1.8], ["Al", 2.5, -1.49, 0.87], ["Al", 2.5, 1.5, 0.87], ["Al", 0.0, -1.56, -2.62], ["Al", 0.0, 1.57, -2.62], ["Al", 2.52, 0.0, -1.73], ["Al", 0.0, -1.49, 2.68], ["Al", 0.0, 1.5, 2.68], ["Al", 0.0, -3.07, -0.04], ["Al", 0.0, 3.07, -0.03]], "0": [["N", -1.42, 0.38, 0.22], ["N", 0.68, -0.89, 0.99], ["N", 0.69, 0.41, -1.27], ["Al", 0.18, -2.61, 0.24], ["Al", 0.18, -1.1, -2.38], ["N", 0.85, 2.25, 1.3], ["Al", -2.26, -1.09, 1.19], ["Al", -2.27, 0.48, -1.53], ["Al", 2.67, -0.97, 1.16], ["Al", 0.18, 2.05, -2.29], ["Al", 2.69, 0.5, -1.43], ["Al", 0.19, -0.96, 2.93], ["N", -1.7, -1.07, -2.42], ["N", 0.81, -2.64, -1.53], ["Al", -2.11, 2.05, 1.18], ["N", -1.71, -2.65, 0.3]], "-1": [["N", -1.37, 0.65, 0.37], ["N", 0.8, -0.58, 1.22], ["N", 0.81, 0.76, -1.12], ["Al", 0.22, -2.19, 0.35], ["Al", 0.22, -0.8, -2.08], ["Al", -2.2, -0.8, 1.35], ["Al", -2.21, 0.77, -1.37], ["N", 0.93, -2.39, -1.39], ["N", -1.67, -0.78, -2.27], ["N", -1.68, -2.37, 0.47], ["N", 0.91, 2.55, 1.47], ["Al", 2.73, -0.68, 1.33], ["Al", 2.75, 0.8, -1.26], ["Al", 0.26, 2.33, -2.1], ["Al", 0.27, -0.66, 3.09], ["Al", -2.0, 2.31, 1.32]]}}}, "notes": {"on all the methods": ["Charges from +1 to −1 were calculated, in a supercell of 64 atoms whose images lie 9.6 Å apart. There, at one mean-value k-point, away from Γ, VASP relaxed 47 defect structures with PBEsol, and then, with r²SCAN, the best at each charge that the defect held. A relaxation stops, often at its first step in the second functional, once it is predicted to gain under 4 meV more in the first or 8 meV in the second (16 after its first step), and that gain is counted. One that runs out of steps may have up to 50 meV left. The size correction (after Kumagai and Oba) uses a static permittivity of 8.0 to 9.3 by axis. Of the structures in PBEsol, 28 began from random distortions, at charges of +1, 0 and −1. Where PBEsol left other forms near the best there, the lowest few were relaxed in r²SCAN too. Last, five in PBEsol began from the best structure of a nearby charge. That stage found no clearly lower state that is counted. Since the first supercell's size can decide between close structures, one more of them, at a charge of 0, was relaxed in r²SCAN in a larger one too. No clearly lower state came of that.", "Only the nearest neighbours are listed, so longer bonds may be left out.", "Every value leaves out spin–orbit coupling, which in r²SCAN hardly changes the host's gap.", "The host was relaxed with its symmetry kept. On a coarser k-mesh that both codes took, VASP's gap with the supercell's PAW files differs from our DFT code's in HSE06 by −0.008 eV (−0.2%), and in DD-RSH-CAM by −0.045 eV (−0.7%). The conduction-band bottom is set by our DFT code's gap, so depths below it from VASP's cells would change by as much against VASP's own.", "DD-RSH-CAM's share of exact exchange comes from the electronic permittivity in r²SCAN, and wasn't made self-consistent. Fitted to the screening in the random-phase approximation on r²SCAN's bands, its inverse range is 1.44 Å⁻¹.", "The search can still miss a lower structure. In 91 settled defects of a random sample, twelve further random starting structures at each charge that they held lowered the least energy at some Fermi level by over 0.1 eV in 11, in r²SCAN's first supercell. The median of those falls was 0.4 eV (17% of the gap), and the largest 1.9 eV. Counting unstable charges too, 27 of 424 states fell by over 0.1 eV. This record's values include no such further random structures.", "To scale any error here, 0.1 eV is 1.9% of this crystal's gap in HSE06. The tests and other runs of ours that the methods' notes cite mostly used earlier builds of the programs."], "on r²SCAN": ["Aligned by the mean electrostatic potential, HSE06's valence-band top lies 0.63 eV below r²SCAN's, and its conduction-band bottom 0.11 eV above r²SCAN's, whose gap is 4.48 eV with the supercell's settings. Unless it is said below, a deep level stays put while those edges move, so its depth changes by that edge's shift.", "With r²SCAN, VASP also relaxed the states that are stable or nearly so in a larger supercell, of 128 atoms whose images lie 11.8 Å apart, and corrected them likewise. That changed their energies by +0.08 eV at +1, +0.06 eV at 0 and +0.06 eV at −1. The results include those changes, while the structures and the relaxation that follows a capture are the first cell's. Any other charge takes the change of the nearest one that was repeated. Counting from the valence-band top, the first cell alone gave (+1/0) at 3.80 eV; (0/−1) at 4.00 eV.", "At a charge of +1, it has 4 N at 1.57 Å, where Ga had 4 N at 1.94 Å. At a charge of 0, with one unpaired electron and 80% of the atoms' spin on one C, it has 3 N at 1.49 Å, where Ga had 4 N at 1.94 Å (of which 1 N is now 2.74 Å away), and lies 0.6 Å off the site. At a charge of −1, it has 3 N at 1.57 Å, where Ga had 4 N at 1.94 Å (of which 1 N is now 3.08 Å away), and lies 1.0 Å off the site.", "These energies put the crystal 2 meV per atom above its competing phases of other formulas, which is within the functional's error, so it is taken as level with them, which narrows the chemical potentials' range or fixes them.", "At a charge of 0 the defect can capture a hole from the valence-band top, which frees 3.79 eV. The atoms then move, by 3.6 amu^½ Å in mass-weighted distance, and give 1.37 eV to phonons, so the emission peaks at 2.41 eV. Of that relaxation, 0.26 eV is the correction for the cell's size, mostly for the ions' polarisation beyond it. The motion and its forces are only those within the cell. By the forces that set off that motion, the phonons' mean energy is 72 meV, and so the Huang–Rhys factor is 19. That makes the band 0.74 eV wide at half its height in the cold, and 0.79 eV at 300 K. The two states' parabolas cross 1.1 eV up, which is the classical barrier to capture without light. Any error in HSE06's gap passes into these energies. Stiff modes rule the phonons' mean energy, so the Huang–Rhys factor is a lower bound. In our tests of an earlier version of this method in GaN, emission peaks were 0.15 to 0.9 eV too low, or 4 to 26% of its gap.", "N₂ is taken as no richer than at 1000 K and 1 bar, and all else is at 0 K.", "The charge 0 is stable by only 0.11 eV, which is within this method's error, so it may not be stable at all. HSE06 often makes so wide a gap too narrow, by a few tenths of an eV or, in the widest, by over 2 eV, so levels may lie further from one edge or both than is given, and one just inside the true gap may be missed. The edges' error also passes into the formation energies of charged states, and of those with a shallow or localised carrier.", "The chemical potentials rest on energies at 0 K in r²SCAN, by our DFT code, of the elements, the host and any competing phases, each relaxed within its symmetry and searched for lower magnetic states in small cells. Those phases were picked from lists of known and predicted crystals by earlier calculations and learned potentials' estimates, so one may have been missed. Unmeasured cells that seem to be only the host with a little of the guest weren't counted."], "on HSE06": ["Our DFT code then relaxed the perfect cell and three of the defect's structures in HSE06, on the same lattice. The perfect cell's atoms moved by up to 0.01 Å, which gained 0.01 eV, and the defect's structures were given the same moves beforehand. The valence-band top and the gap of 5.23 eV are HSE06's by our DFT code for the crystal's own cell, whose atoms were relaxed likewise, but on a k-mesh and with its symmetry kept. That hardly changed the gap.", "At each structure's end our DFT code searched for a lower electronic state, with the net spin free. The atoms were held in that search, so it can miss a state that is lower only once they have moved. For the states that count it found none more than 0.03 eV lower.", "With r²SCAN, VASP also relaxed the states that are stable or nearly so in a larger supercell, of 128 atoms whose images lie 11.8 Å apart, and corrected them likewise. That changed their energies by +0.08 eV at +1, +0.06 eV at 0 and +0.06 eV at −1. HSE06 wasn't run in that cell, and its energies at those charges are given the same changes. Any other charge takes the change of the nearest one that was repeated.", "As the Fermi level rises through the gap, the defect's charge goes from +1 to 0, then −1. (+1/0) lies 3.87 eV above the valence-band top and 1.36 eV below the conduction-band bottom. (0/−1) lies 3.92 eV above the valence-band top and 1.31 eV below the conduction-band bottom.", "Counting from the valence-band top, the study from r²SCAN's energies, in the same gap, has (+1/0) at 3.79 eV; (0/−1) at 4.00 eV.", "At a charge of +1, it has 4 N at 1.56 Å, where Ga had 4 N at 1.93 Å. At a charge of 0, with one unpaired electron and 50% of the atoms' spin on one C, it has 3 N at 1.49 Å, where Ga had 4 N at 1.93 Å (of which 1 N is now 2.74 Å away), and lies 0.6 Å off the site. At a charge of −1, it has 3 N at 1.57 Å, where Ga had 4 N at 1.93 Å (of which 1 N is now 3.09 Å away), and lies 1.0 Å off the site.", "The defect's own relaxation in HSE06 gained 0.01 eV at +1, 0.01 eV at 0 and 0.01 eV at −1.", "At a charge of 0 the defect can capture a hole from the valence-band top, which frees 3.87 eV. The atoms then move, by 3.6 amu^½ Å in mass-weighted distance, and give 1.46 eV to phonons, so the emission peaks at 2.41 eV. Of that relaxation, 0.27 eV is the correction for the cell's size, mostly for the ions' polarisation beyond it. The motion and its forces are only those within the cell. By the forces that set off that motion, the phonons' mean energy is 74 meV, and so the Huang–Rhys factor is 20. That makes the band 0.77 eV wide at half its height in the cold, and 0.82 eV at 300 K. The two states' parabolas cross 0.99 eV up, which is the classical barrier to capture without light. Any error in HSE06's gap passes into these energies. Stiff modes rule the phonons' mean energy, so the Huang–Rhys factor is a lower bound. This hybrid's light, as it's calculated here, wasn't checked against measurement.", "The charge 0 is stable by only 0.02 eV, which is within this method's error, so it may not be stable at all. HSE06 often makes so wide a gap too narrow, by a few tenths of an eV or, in the widest, by over 2 eV, so levels may lie further from one edge or both than is given, and one just inside the true gap may be missed."], "on DD-RSH-CAM": ["Our DFT code then relaxed the perfect cell and three of the defect's structures in DD-RSH-CAM, on the same lattice. The perfect cell's atoms moved by up to 0.01 Å, which gained 0.00 eV, and the defect's structures were given the same moves beforehand. The valence-band top and the gap of 5.99 eV are DD-RSH-CAM's by our DFT code for the crystal's own cell, whose atoms were relaxed likewise, but on a k-mesh and with its symmetry kept. That hardly changed the gap. DD-RSH-CAM's share of exact exchange falls from 100% at short range to 23% at long range, which is the inverse of the crystal's electronic permittivity, and is half way between at 0.3 Å.", "At each structure's end our DFT code searched for a lower electronic state, with the net spin free. The atoms were held in that search, so it can miss a state that is lower only once they have moved. For the states that count it found none more than 0.03 eV lower.", "With r²SCAN, VASP also relaxed the states that are stable or nearly so in a larger supercell, of 128 atoms whose images lie 11.8 Å apart, and corrected them likewise. That changed their energies by +0.08 eV at +1, +0.06 eV at 0 and +0.06 eV at −1. DD-RSH-CAM wasn't run in that cell, and its energies at those charges are given the same changes. Any other charge takes the change of the nearest one that was repeated.", "As the Fermi level rises through the gap, the defect's charge goes from +1 to 0, then −1. (+1/0) lies 4.40 eV above the valence-band top and 1.59 eV below the conduction-band bottom. (0/−1) lies 4.57 eV above the valence-band top and 1.41 eV below the conduction-band bottom.", "Counting from the valence-band top, the study from r²SCAN's energies, in HSE06's gap of 5.2 eV, has (+1/0) at 3.79 eV; (0/−1) at 4.00 eV. That puts (+1/0) 1.44 eV and (0/−1) 1.23 eV below HSE06's conduction-band bottom.", "At a charge of +1, it has 4 N at 1.56 Å, where Ga had 4 N at 1.94 Å. At a charge of 0, with one unpaired electron and 52% of the atoms' spin on one C, it has 3 N at 1.48 Å, where Ga had 4 N at 1.94 Å (of which 1 N is now 2.75 Å away), and lies 0.6 Å off the site. At a charge of −1, it has 3 N at 1.57 Å, where Ga had 4 N at 1.94 Å (of which 1 N is now 3.11 Å away), and lies 1.0 Å off the site.", "The defect's own relaxation in DD-RSH-CAM gained 0.01 eV at +1, 0.01 eV at 0 and 0.01 eV at −1.", "At a charge of 0 the defect can capture a hole from the valence-band top, which frees 4.40 eV. The atoms then move, by 3.6 amu^½ Å in mass-weighted distance, and give 1.41 eV to phonons, so the emission peaks at 2.99 eV. Of that relaxation, 0.27 eV is the correction for the cell's size, mostly for the ions' polarisation beyond it. The motion and its forces are only those within the cell. By the forces that set off that motion, the phonons' mean energy is 80 meV, and so the Huang–Rhys factor is 18. That makes the band 0.79 eV wide at half its height in the cold, and 0.83 eV at 300 K. The two states' parabolas cross 1.6 eV up, which is the classical barrier to capture without light. Any error in DD-RSH-CAM's gap passes into these energies. Stiff modes rule the phonons' mean energy, so the Huang–Rhys factor is a lower bound. This hybrid's light, as it's calculated here, wasn't checked against measurement.", "The charge 0 is stable by only 0.08 eV, which is within this method's error, so it may not be stable at all."]}, "run_times": ["HSE06 single point, with a search for lower states, in our DFT code, 2 runs (64 atoms): 52 to 145 s each on 8 vCPUs (AMD EPYC, Intel Xeon).", "HSE06 relaxation, with a search for lower states, in our DFT code, 4 runs (64 atoms): 83 to 208 s each on 8 vCPUs (AMD EPYC, Intel Xeon).", "HSE06 band edges of the host in our DFT code (16 atoms): 16 s on 16 vCPUs (AMD EPYC).", "HSE06 relaxation of the host's own cell in our DFT code (16 atoms): 155 s on 8 vCPUs (Intel Xeon).", "HSE06 band edges of the host in our DFT code (16 atoms): 84 s on 8 vCPUs (Intel Xeon).", "DD-RSH-CAM single point, with a search for lower states, in our DFT code, 2 runs (64 atoms): 200 to 205 s each on 8 vCPUs (AMD EPYC, Intel Xeon).", "DD-RSH-CAM relaxation, with a search for lower states, in our DFT code, 4 runs (64 atoms): 110 to 585 s each on 8 vCPUs (Intel Xeon).", "DD-RSH-CAM band edges of the host in our DFT code (16 atoms): 28 s on 16 vCPUs (AMD EPYC).", "DD-RSH-CAM relaxation of the host's own cell in our DFT code (16 atoms): 94 s on 8 vCPUs (AMD EPYC).", "DD-RSH-CAM band edges of the host in our DFT code (16 atoms): 79 s on 8 vCPUs (AMD EPYC).", "HSE06 single point of a reference in our DFT code, 2 runs (4 atoms): 26 to 38 s each on 8 vCPUs (AMD EPYC).", "r²SCAN single point, with a search for lower states, in our DFT code, 4 runs (64 atoms): 34 to 88 s each on 8 vCPUs (Intel Xeon).", "r²SCAN single point of a reference in our DFT code, 2 runs (4 atoms): 4 s each on 8 vCPUs (AMD EPYC).", "G₀W₀ of the host in our DFT code (16 atoms): 24 s on 16 vCPUs (AMD EPYC).", "G₀W₀ of a doped supercell in our DFT code (64 atoms): 161 s on 16 vCPUs (Intel Xeon)."]}